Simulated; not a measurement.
{"formula": "BaMg3Cu", "space_group": "Pm-3m", "property": "orbital make-up of the electronic states", "method": {"name": "r²SCAN, with Löwdin's projections of the states", "program": "our DFT code", "known_error": "In our tests on 61 crystals, our DFT code and VASP agreed within 0.05 eV on a centre and 1 point on a share nine times in ten, but another choice of orbitals often changes a share by 10 to 60% of itself, and typically moves a centre by 0.1 eV, or by 0.3 for an early metal's d and 0.7 for a metal's p."}, "notes": ["Our DFT code projects the states on free atoms' orbitals, made orthogonal by Löwdin's method, and our own script averages over energy, so counts and shares are approximate.", "A shell's centre is the mean energy of the middle 80% of its filled states, over all its element's atoms, and its marks are the means around their 10% and 90% points. Its count includes its share of the bonds, so a formally empty shell has one too.", "Energies are from the Fermi level, and states are counted down to −12 eV, or −17 for Ba 5p. A shell may have gaps between its marks, so its centre is a mean and needn't be a level. Weight in a distant band can pull a mark far out, and the centre too.", "Densities of states are of both spins, and are converged to about 5%, except beside narrow peaks and in dips. Those at the Fermi level are averaged over about 0.1 eV, so beside a steep edge they take in its tail.", "The empty d shell of Ba is projected on for the shares, and not for the counts.", "The d shell of Ba is wide enough to take in part of the neighbours' states, so its weight at the Fermi level can be too high.", "These states are calculated without spin–orbit coupling, which would split Ba 5p.", "The remaining notes are on the crystal's structure and ground state.", "r²SCAN can give a metal moments that are too large, or that the real one lacks, and can choose the wrong order."], "caution": "Some of these results are doubtful; see the notes after them.", "structure": {"cell": {"a": 5.128}, "sites": [["Ba", "1a", 0, 0, 0], ["Mg", "3c", 0, 0.5, 0.5], ["Cu", "1b", 0.5, 0.5, 0.5]], "relaxed_in": "r²SCAN", "starting_structure": "a calculated one from the Alexandria database"}, "values": {"filled_shells": {"Ba 5p": {"electrons_per_atom": 6.0, "centre_eV": -14.08, "lower_mark_eV": -14.2, "upper_mark_eV": -14.0}, "Cu 3d": {"electrons_per_atom": 9.9, "centre_eV": -3.29, "lower_mark_eV": -3.5, "upper_mark_eV": -3.1}}, "states_at_the_fermi_level_per_eV_per_atom": 0.33, "mean_states_per_eV_per_atom_in_ranges_from_the_fermi_level": {"−1.5 to 0 eV": 0.47, "−0.3 to 0 eV": 0.39, "0 to 0.3 eV": 0.33, "0 to 1.5 eV": 0.46}, "shares_at_the_fermi_level_percent": {"Ba 5d": 43, "Cu 3d": 2, "the rest": 55}, "states_at_the_fermi_level_per_eV_per_atom_of_its_element": {"Ba 5d": 0.71, "Cu 3d": 0.039}}, "ground_state": {"method": "r²SCAN", "program": "our DFT code", "energy_above_hull_meV_per_atom": 70, "magnetic_order": "ferromagnetic"}, "notes_on_the_results": {"notes": ["Within 1.5 eV of the Fermi level the density of states, per eV and atom and averaged over about 0.1 eV, is highest (0.77) at −0.50 eV. It stays above half of that from −0.97 to −0.18 eV. Within 1.5 eV of the Fermi level it is lowest (0.31) at −0.05 eV.", "The rest of the states lies in shells that aren't named, such as most elements' outer s, or in no orbital, as between the atoms. At the Fermi level it is so large that the named shells are a poor description. Most metals' empty p shells aren't projected on, so their neighbours' counts and shares take in part of that weight."]}, "run_times": {"this_property": ["Our DFT code, r²SCAN single point with density of states, 2 runs (5 atoms, 7×7×7 k-mesh, 13×13×13 k-mesh for the density of states, spin-polarised): 26 to 28 s each on 4 vCPUs (AMD EPYC).", "Of these, the runs added for the analysis of the shells (methods run: r²SCAN) used 1.9 vCPU-minutes.", "Of these, the runs added for the analysis of the Fermi level (methods run: r²SCAN) used 1.7 vCPU-minutes.", "A calculation may also rest on runs that weren't added for it."]}}